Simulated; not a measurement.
{"material": "Rh(001) on Y₂Si₂O₇(110) (thortveitite structure)", "family": "metal films on oxides and halides", "design": {"metal": "Rh(001)", "substrate": "Y2Si2O7(110)"}, "interface": "Rh(001) on Y₂Si₂O₇(110) (thortveitite structure)", "metal_structure": "fcc", "model": "A clean film on a clean face, at 0 K. It is strained to a common cell with at least six of its atoms to a layer, and never to a smaller one or a multiple of that, even where the two lattices match, so it usually meets the face at many different sites. The work of adhesion is the work to part them, or twice the metal's surface energy if that is less. The contact angle follows from it by the Young–Dupré equation.", "method": "r²SCAN+rVV10 with PAW at 450 eV, in the DFT code. The learned potential PET-MAD searched for the face's reconstruction and the film's placing, and DFT relaxed the lowest that it found, with the ceramic's lower half held and the film's outer layers rigid. There is no dipole correction. Each material's crystal and surface energy, and an insulator's band edges, were calculated once beforehand, and aren't among this design's timed runs.", "check_against_measurements": {"summary": "The work of adhesion was compared with published wetting, mostly read at second hand (Harding 1970, Ogino 1973, Li 1992, Gladkikh 2015, and others). Nearly all is of liquid drops, whose works were divided by 0.78, the median ratio of the liquids' measured tensions to the calculated surface energies. On 46 pairs, changes were 0.73 J/m² off, against 0.84 for predicting none, but changes of substrate alone were no better than predicting none, and Fe, Co and Ni on silica came out about 1 J/m² too low. So the least change is supported only for a change of metal. A single contact angle, fitted to all pairs, does better, at 0.60. Pairs that reacted in the laboratory were left out, though some are allowed here, such as Ti on MgO. The angle was not scored, and the height and the barrier are unchecked. Three pairs that were found later, on Y₂O₃ and BaTiO₃, were missed by 0.4 to 0.6 J/m², and leave those figures nearly as they are. Only 16 of the listed crystals were compared, so the rest are unchecked, as are films of Sb, Bi and compounds.", "properties": {"work of adhesion": {"bar": "missed, with an error in a change of 0.73 J/m² where at most 0.45 was allowed, and 73% of signs right where 80% were needed", "least_change_taken_as_resolved": "0.8 J/m²"}}, "failed": {"a work of adhesion's change between two substrates": "an error in a change of 0.68 J/m², against a bar of 0.45 and 0.60 for predicting no change"}}, "known_limit": "The work to part is the strained film's, while the metal's surface energy is the unstrained one. The contact angle, the cap on the work of adhesion and any interface energy therefore mix the two, and may be biased where the strain changes the film's area by over 5%, as it does in this cell. The size of that bias wasn't calculated.", "caution": "Some of these results are doubtful; see the notes after them.", "work_of_adhesion_J_per_m2": 1.35, "work_to_part_J_per_m2": 1.35, "work_to_part_before_sides_relax_J_per_m2": 1.71, "work_to_part_by_PET_MAD_J_per_m2": 0.99, "given_back_as_sides_relax_J_per_m2": {"film": 0.11, "ceramic": 0.25}, "contact_angle_degrees": 124, "metal_surface_energy_J_per_m2": 3.08, "ceramic_surface_energy_mean_of_both_faces_J_per_m2": 1.31, "first_layer_above_highest_ceramic_atom_angstrom": 2.1, "first_layer_to_nearest_ceramic_atom": {"Rh–O": {"least_angstrom": 2.09, "mean_angstrom": 2.76, "film_atoms": 8, "film_atoms_near_the_least": 4, "near_means_within_angstrom": 0.35}, "Rh–Y": {"least_angstrom": 2.87, "mean_angstrom": 3.18, "film_atoms": 8, "film_atoms_near_the_least": 4, "near_means_within_angstrom": 0.35}, "Rh–Si": {"least_angstrom": 3.26, "mean_angstrom": 3.66, "film_atoms": 8, "film_atoms_near_the_least": 4, "near_means_within_angstrom": 0.35}}, "in_the_top_angstrom_of_a_cell_of_the_bare_face": "2 O, 1 Y and 1 Si", "area_angstrom2": 52.9, "film_principal_strains": [-0.0231, -0.0571], "angle_as_laid_between_film_shortest_in_plane_bond_and_face_shortest_repeat_degrees": 32.7, "k_mesh": [5, 3, 1], "electron_barrier_with_HSE06_edges_eV": 2.86, "ceramic_HSE06_gap_on_its_mesh_eV": 6.62, "barrier_range_over_the_middle_atoms_eV": 0.38, "barrier_definition": "The bulk's HSE06 conduction edge, lined up on the electrostatic potential at the slab's middle atoms, less the slab's r²SCAN+rVV10 Fermi level. The range is the span of those atoms' line-ups. That span is between single sites of a thin, relaxed slab, and isn't the mean's error. In 173 test designs the innermost atoms alone moved the mean by at most about 0.25 eV.", "bulk_HSE06_and_r2SCAN_edges_seconds_on_16_CPUs": 20, "crystals": ["Y₂Si₂O₇ is indexed in C2/m, with a = 6.875 Å, b = 8.963 Å, c = 4.717 Å, β = 101.7°, as DFT relaxed it. It started from the Crystallography Open Database's entry 2013549, which PET-MAD relaxed first."], "structure_relaxed_by_PET_MAD": {"cell_angstrom": [[-0.699, 5.605, 0.0], [-9.434, 0.0, 0.0], [0.0, 0.0, 28.765]], "elements": ["O", "O", "O", "O", "Y", "Y", "Si", "Si", "O", "O", "O", "O", "O", "O", "Si", "Si", "Y", "Y", "O", "O", "O", "O", "O", "O", "O", "O", "Y", "Y", "Si", "Si", "O", "O", "O", "O", "O", "O", "Si", "Si", "Y", "Y", "O", "O", "O", "O", "Rh", "Rh", "Rh", "Rh", "Rh", "Rh", "Rh", "Rh", "Rh", "Rh", "Rh", "Rh", "Rh", "Rh", "Rh", "Rh", "Rh", "Rh", "Rh", "Rh", "Rh", "Rh", "Rh", "Rh", "Rh", "Rh", "Rh", "Rh", "Rh", "Rh", "Rh", "Rh"], "positions_angstrom": [[-2.923, 3.027, 5.726], [-7.64, 3.027, 5.726], [-9.166, 0.73, 5.5], [-4.449, 0.73, 5.5], [-1.95, 4.925, 6.073], [-6.667, 4.925, 6.073], [-3.6, 1.747, 6.428], [-8.317, 1.747, 6.428], [-2.479, 0.748, 7.148], [-7.196, 0.748, 7.148], [-4.519, 2.3, 7.691], [-9.236, 2.3, 7.691], [-1.296, 4.511, 8.093], [-6.013, 4.511, 8.093], [-0.427, 3.315, 8.805], [-5.144, 3.315, 8.805], [-2.085, 0.303, 9.303], [-6.802, 0.303, 9.303], [-3.972, 4.018, 9.692], [-8.688, 4.018, 9.692], [-1.376, 2.366, 9.723], [-6.093, 2.366, 9.723], [-3.504, 1.022, 10.968], [-8.2, 1.025, 10.905], [-1.632, 5.014, 11.035], [-6.347, 4.999, 11.04], [-2.816, 3.118, 11.372], [-7.525, 3.115, 11.389], [-4.442, 0.063, 11.896], [-9.136, 0.082, 11.844], [-4.253, 4.513, 12.64], [-8.967, 4.538, 12.615], [-0.312, 1.153, 12.915], [-5.13, 1.039, 13.018], [-2.269, 2.791, 13.519], [-6.893, 2.906, 13.571], [-1.192, 1.741, 14.152], [-5.936, 1.757, 14.247], [-3.516, 4.157, 14.736], [-8.256, 4.245, 14.724], [-4.849, 2.474, 15.206], [-0.213, 2.61, 15.088], [-1.901, 0.522, 14.929], [-6.81, 0.667, 15.058], [-5.355, 7.805, 17.33], [-5.126, 5.061, 17.221], [-3.162, 9.197, 17.504], [-10.124, 7.886, 17.173], [-7.588, 6.374, 17.298], [-7.797, 9.128, 17.268], [-12.252, 6.315, 17.121], [-10.473, 10.611, 17.48], [-5.001, 9.563, 19.378], [-3.601, 7.409, 19.328], [-2.118, 5.38, 19.41], [-8.648, 10.252, 19.382], [-7.171, 8.144, 19.473], [-5.779, 6.055, 19.432], [-10.828, 8.827, 19.426], [-9.35, 6.785, 19.336], [-5.381, 7.799, 21.371], [-3.939, 5.697, 21.371], [-3.197, 9.2, 21.371], [-9.006, 8.499, 21.371], [-7.564, 6.398, 21.371], [-6.822, 9.9, 21.371], [-11.189, 7.098, 21.371], [-10.447, 10.601, 21.371], [-5.01, 9.55, 23.265], [-3.568, 7.448, 23.265], [-2.127, 5.347, 23.265], [-8.635, 10.251, 23.265], [-7.193, 8.149, 23.265], [-5.752, 6.047, 23.265], [-10.818, 8.849, 23.265], [-9.377, 6.748, 23.265]]}, "structure_relaxed_by_DFT": {"cell_angstrom": [[-0.699, 5.605, 0.0], [-9.434, 0.0, 0.0], [0.0, 0.0, 28.765]], "elements": ["O", "O", "O", "O", "Y", "Y", "Si", "Si", "O", "O", "O", "O", "O", "O", "Si", "Si", "Y", "Y", "O", "O", "O", "O", "O", "O", "O", "O", "Y", "Y", "Si", "Si", "O", "O", "O", "O", "O", "O", "Si", "Si", "Y", "Y", "O", "O", "O", "O", "Rh", "Rh", "Rh", "Rh", "Rh", "Rh", "Rh", "Rh", "Rh", "Rh", "Rh", "Rh", "Rh", "Rh", "Rh", "Rh", "Rh", "Rh", "Rh", "Rh", "Rh", "Rh", "Rh", "Rh", "Rh", "Rh", "Rh", "Rh", "Rh", "Rh", "Rh", "Rh"], "positions_angstrom": [[-2.923, 3.027, 5.726], [-7.64, 3.027, 5.726], [-9.166, 0.73, 5.5], [-4.449, 0.73, 5.5], [-1.95, 4.925, 6.073], [-6.667, 4.925, 6.073], [-3.6, 1.747, 6.428], [-8.317, 1.747, 6.428], [-2.479, 0.748, 7.148], [-7.196, 0.748, 7.148], [-4.519, 2.3, 7.691], [-9.236, 2.3, 7.691], [-1.296, 4.511, 8.093], [-6.013, 4.511, 8.093], [-0.427, 3.315, 8.805], [-5.144, 3.315, 8.805], [-2.085, 0.303, 9.303], [-6.802, 0.303, 9.303], [-3.972, 4.018, 9.692], [-8.688, 4.018, 9.692], [-1.376, 2.366, 9.723], [-6.093, 2.366, 9.723], [-3.505, 1.02, 10.934], [-8.21, 1.024, 10.88], [-1.634, 4.993, 10.998], [-6.352, 4.991, 11.013], [-2.82, 3.114, 11.372], [-7.53, 3.113, 11.388], [-4.451, 0.067, 11.863], [-9.151, 0.078, 11.812], [-4.267, 4.524, 12.617], [-8.981, 4.546, 12.594], [-0.374, 1.159, 12.846], [-5.154, 1.088, 12.936], [-2.227, 2.868, 13.522], [-6.906, 2.933, 13.558], [-1.192, 1.756, 14.116], [-5.935, 1.777, 14.192], [-3.534, 4.188, 14.718], [-8.291, 4.265, 14.705], [-4.825, 2.464, 15.139], [-0.114, 2.512, 15.04], [-1.969, 0.583, 14.898], [-6.791, 0.675, 15.004], [-5.335, 7.78, 17.244], [-5.118, 5.024, 17.181], [-3.168, 9.205, 17.453], [-10.112, 7.9, 17.115], [-7.577, 6.354, 17.199], [-7.782, 9.135, 17.205], [-12.278, 6.352, 17.066], [-10.49, 10.644, 17.44], [-5.001, 9.558, 19.347], [-3.592, 7.432, 19.304], [-2.118, 5.381, 19.345], [-8.634, 10.266, 19.329], [-7.167, 8.149, 19.406], [-5.769, 6.068, 19.374], [-10.82, 8.853, 19.359], [-9.343, 6.79, 19.302], [-5.375, 7.81, 21.305], [-3.934, 5.709, 21.305], [-3.192, 9.212, 21.305], [-9.0, 8.511, 21.305], [-7.559, 6.409, 21.305], [-6.817, 9.912, 21.305], [-11.184, 7.11, 21.305], [-10.442, 10.613, 21.305], [-5.004, 9.562, 23.199], [-3.563, 7.46, 23.199], [-2.121, 5.358, 23.199], [-8.629, 10.262, 23.199], [-7.188, 8.161, 23.199], [-5.746, 6.059, 23.199], [-10.813, 8.861, 23.199], [-9.372, 6.759, 23.199]]}, "notes_on_the_results": {"warnings": ["The first layer's atoms have moved sideways against one another by 0.6 Å in rms, so that layer has turned or rearranged under the rest of the film, and the results are for that structure. In PET-MAD this placing takes 0.99 J/m² to part, against a median of 0.99 for all 16."]}, "run_times": ["search of a film's placings with PET-MAD (76 atoms): 105 s on 16 vCPUs (AMD EPYC).", "r²SCAN+rVV10 relaxation of a slab, 5 runs (32 to 76 atoms): 30 to 287 s each on 16 vCPUs (AMD EPYC, Intel Xeon).", "r²SCAN+rVV10 levels of a slab (76 atoms): 91 s on 16 vCPUs (AMD EPYC)."]}